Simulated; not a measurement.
{"formula": "Ni2InSn2", "space_group": "Pmmn", "property": "plasma frequency and Fermi velocity", "method": {"name": "r²SCAN", "program": "The DFT code and BoltzTraP2 26.3.1", "known_error": "In our tests on 28 metals, its plasma frequencies missed the measured ones by 13% in the median and were mostly too high, most of all in the magnets Fe and FeSn, at 1.7 and 2.6 times the measured."}, "notes": ["BoltzTraP2 interpolated the bands from 512 irreducible k-points. The sums over the Fermi surface are at 300 K, without spin–orbit coupling. The plasma frequency is Drude's, unscreened. All electrons are taken to have one mean free path λ, which isn't calculated. Correlations that make electrons heavier are left out."], "values": {"plasma_frequency_eV": 4.79, "rms_fermi_velocity_1e5_m_per_s": 7.34, "resistivity_times_mean_free_path_1e-16_ohm_m2": 17.3, "lowest_plasma_frequency_eV": 3.45, "highest_plasma_frequency_eV": 5.34, "resistivity_times_mean_free_path_along_best_axis_1e-16_ohm_m2": 14.1, "resistivity_times_mean_free_path_along_worst_axis_1e-16_ohm_m2": 29.6}, "structure": {"origin_choice": 2, "cell": {"a": 4.39, "b": 4.476, "c": 9.167}, "sites": [["Ni", "2a", 0.25, 0.25, 0.0059], ["Ni", "2a", 0.25, 0.25, 0.3362], ["In", "2b", 0.25, 0.75, 0.172], ["Sn", "2b", 0.25, 0.75, 0.497], ["Sn", "2b", 0.25, 0.75, 0.8334]], "relaxed_in": "r²SCAN", "starting_structure": "a calculated one from the Alexandria database"}, "ground_state": {"method": "r²SCAN", "program": "dft", "energy_above_hull_meV_per_atom": 93, "magnetic_order": "none"}, "notes_on_the_results": {"notes": ["The plasma frequency is 5.34 eV along a, 5.32 along b and 3.45 along c, with a root mean square of 4.79. On their own k-mesh, these sums have 0.29 states per eV and atom at the Fermi level.", "The resistivity times λ is 14.1 × 10⁻¹⁶ Ω m² along b, 14.4 along a and 29.6 along c, with a harmonic mean of 17.3."]}, "run_times": {"this_property": ["r²SCAN single point with band energies, 5 runs (10 atoms, 252 k-points): from 6 s (bands at 90 k-points) to 36 s (bands at 320 k-points) on 16 vCPUs, summing to 1.7 min.", "BoltzTraP2, band interpolation and Boltzmann transport, 3 runs (10 atoms, 6 bands): from 6 s (90 irreducible k-points) to 8 s (512 irreducible k-points) on 4 vCPUs (AMD EPYC), summing to 21 s.", "Together these used 29 vCPU-minutes."]}}